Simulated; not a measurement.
{"material": "amorphous P₁₂Se₈₈", "family": "infrared chalcogenide glasses", "design": {"base": "Se", "second": "P", "second_percent": 12, "third": null, "third_percent": 0, "fourth": null, "fourth_percent": 0}, "nominal_atomic_percent": {"P": 12.0, "Se": 88.0}, "method": "One cell of this glass, which learned potentials quenched from the melt and DFT then relaxed. One cell's values scatter about the glass's. The melts were cooled under a load, which was chosen to bring six trial glasses near their measured densities. So fast a quench leaves more disorder than a real glass has, and the composition may really crystallise or unmix. VASP then calculated the cells in r²SCAN+rVV10 at one k-point, without spin. A cell counts as relaxed if no force is over 0.15 eV/Å. A learned potential proposes how the ions follow a strain or a field, and directions in which it slides are pinned. That can leave one cell's modulus a fifth too high. The moduli are Voigt's averages, an upper bound. Neighbours are counted within 0.4 Å of the sum of their covalent radii but not across four-membered rings, and their means are over the atoms. The mean bond length averages each kind of bond's median. The formation energy is from the elements' crystals and molecules, whose runs had their own cutoff and k-meshes, with no correction. The electrons' responses are plain r²SCAN's. The spectrum is of independent electrons on a finer mesh, with the empty bands raised by HSE06's shift. Tauc's line is fitted where α is 100,000 to 400,000 per cm. The index is at 1550 nm, from that spectrum alone. The index leaves out the defects' absorption, below the Tauc gap or under 0.25 eV in r²SCAN. A nearly gapless cell's index can be a fifth from the others'.", "check_against_measurements": {"summary": "Against measurements on chalcogenide films and glasses, this method's mean error, and its root-mean-square error in a change, were: density 3% low and 4% (32 cases, and 1 with no value); Young's modulus 14% low and 20% (32 cases); index 7% high and 11% (18 cases); dielectric constant κ 4% high and 24% (8 cases, and 2 with no value); Tauc gap 22% low and 29% (27 cases). Over amorphous materials of all sorts, they were 1% high and 2% for 50 bond lengths, and 1% high and 13% for 53 coordination numbers. Between like materials the Tauc gap did no better than predicting no change. There were too few cases to judge dielectric constant κ. No formation energy or thermal conductivity was compared.", "properties": {"density": {"bar": "met", "least_change_taken_as_resolved": "10%"}, "Young's modulus": {"bar": "missed, with an error in a change of 20%, against a bar of 13% and 44% for predicting no change", "least_change_taken_as_resolved": "22%"}, "refractive index": {"bar": "missed, with an error in a change of 11%, against a bar of 3.5% and 22% for predicting no change", "least_change_taken_as_resolved": "13%"}, "mean bond length": {"bar": "missed, with an error in a change of 2.7% among films, against a bar of 2% and 22% for predicting no change", "least_change_taken_as_resolved": "4%"}, "mean coordination number": {"bar": "missed, with an error in a change of 13% (15% among films), against a bar of 10% and 69% for predicting no change", "least_change_taken_as_resolved": "17%"}}, "failed": {"Tauc gap, between like materials": "an error in a change of 29%, against a bar of 9% and 24% for predicting no change"}}, "atoms_in_the_cell": {"P": 12, "Se": 88}, "density_g_per_cm3": 3.978, "youngs_modulus_gpa": 14.423, "mean_coordination": 2.12, "mean_bond_length_angstrom": 2.331, "formation_energy_ev_per_atom": 0.066, "bulk_modulus_gpa": 11.56, "shear_modulus_gpa": 5.582, "failures": [], "structure_from_the_learned_potential": {"cubic_cell_side_angstrom": 14.526, "positions_angstrom": {"P": [[13.599, 4.209, 0.176], [3.196, 12.383, 4.609], [13.771, 9.413, 2.896], [5.779, 2.934, 4.551], [10.851, 12.962, 13.176], [3.353, 2.89, 2.064], [4.165, 11.847, 13.854], [4.901, 14.239, 12.044], [11.947, 7.377, 5.161], [13.955, 7.83, 0.175], [3.115, 0.973, 5.55], [9.901, 4.671, 0.728]], "Se": [[7.887, 4.001, 9.969], [12.241, 2.091, 4.377], [10.016, 5.057, 9.879], [8.205, 10.605, 10.351], [6.425, 1.408, 11.783], [12.921, 8.26, 11.924], [13.353, 14.039, 10.751], [7.521, 6.832, 7.881], [6.896, 11.041, 3.818], [8.143, 3.05, 7.839], [13.034, 13.564, 13.064], [9.83, 12.279, 9.816], [0.154, 11.306, 8.493], [2.271, 1.829, 10.252], [0.845, 1.383, 5.499], [5.353, 6.025, 7.324], [4.394, 5.439, 9.379], [7.334, 4.64, 4.639], [13.451, 9.153, 5.141], [10.141, 13.574, 0.552], [6.722, 10.488, 8.572], [11.845, 2.178, 7.854], [2.926, 5.164, 1.856], [7.384, 0.053, 2.882], [7.68, 8.97, 7.0], [10.897, 7.249, 12.657], [4.447, 10.403, 1.062], [3.354, 2.443, 14.332], [12.944, 5.423, 4.58], [11.89, 12.705, 7.1], [7.133, 1.613, 14.033], [0.113, 3.363, 2.065], [3.328, 10.821, 11.96], [4.005, 9.3, 4.338], [6.137, 12.559, 13.124], [12.432, 9.177, 8.126], [1.068, 10.711, 12.526], [9.717, 4.093, 13.126], [3.403, 13.44, 6.612], [0.646, 3.24, 6.946], [9.436, 3.701, 4.177], [2.802, 13.274, 0.484], [0.86, 5.221, 9.736], [13.168, 1.568, 2.226], [8.562, 6.387, 1.25], [9.674, 1.305, 8.197], [9.657, 7.222, 10.676], [2.085, 8.497, 7.316], [11.909, 5.551, 1.236], [4.074, 9.697, 6.629], [5.683, 0.856, 8.809], [6.481, 5.628, 0.273], [0.979, 11.956, 5.02], [3.561, 5.704, 4.063], [5.63, 2.758, 2.264], [12.257, 9.732, 1.437], [6.721, 10.085, 1.686], [6.853, 0.998, 5.047], [10.71, 10.709, 7.31], [10.258, 7.587, 3.945], [9.459, 1.721, 13.749], [12.743, 2.639, 10.019], [1.272, 9.185, 14.397], [11.831, 10.243, 11.149], [0.768, 13.15, 9.803], [11.512, 7.183, 7.401], [5.623, 7.572, 13.894], [3.639, 2.054, 8.36], [13.107, 4.928, 10.31], [8.537, 12.707, 3.601], [0.561, 5.196, 5.612], [2.054, 3.933, 11.299], [9.358, 2.808, 2.006], [9.615, 13.917, 11.508], [1.786, 0.719, 14.128], [1.511, 9.477, 9.313], [12.207, 12.97, 4.784], [10.564, 10.745, 13.096], [6.128, 7.852, 11.599], [0.45, 7.59, 2.299], [0.313, 11.421, 2.824], [13.089, 2.604, 13.447], [0.447, 5.73, 13.83], [3.145, 14.416, 3.509], [10.811, 0.262, 4.341], [5.23, 7.322, 3.894], [4.071, 7.456, 10.52], [4.907, 13.449, 9.87]]}}, "structure_relaxed_by_dft": {"cubic_cell_side_angstrom": 14.512, "positions_angstrom": {"P": [[13.099, 4.267, 0.174], [2.553, 12.51, 4.425], [13.293, 9.29, 2.929], [5.787, 2.798, 4.54], [11.194, 12.754, 13.54], [3.476, 2.649, 1.94], [3.813, 11.708, 13.914], [4.661, 14.124, 11.857], [11.871, 7.322, 5.447], [13.717, 7.778, 0.02], [2.996, 1.121, 5.118], [9.621, 4.766, 0.861]], "Se": [[8.813, 3.365, 10.368], [12.462, 1.612, 4.182], [10.326, 5.073, 9.796], [8.27, 10.36, 10.959], [6.361, 1.092, 11.432], [12.992, 8.126, 11.507], [13.33, 14.166, 10.608], [7.757, 6.585, 7.927], [8.535, 11.022, 3.513], [7.956, 3.104, 8.165], [13.02, 13.981, 12.924], [9.575, 12.287, 10.378], [0.477, 11.576, 8.416], [2.556, 1.732, 9.547], [1.059, 2.253, 5.574], [5.49, 6.238, 7.337], [4.627, 5.361, 9.332], [7.408, 4.396, 4.763], [13.277, 9.231, 5.197], [10.883, 13.501, 0.982], [6.871, 10.103, 9.124], [11.591, 3.454, 6.965], [3.229, 4.864, 1.336], [6.021, 13.583, 4.587], [8.095, 8.861, 7.518], [11.102, 7.177, 12.6], [4.061, 10.475, 1.077], [3.531, 1.98, 14.243], [12.931, 5.545, 4.934], [11.723, 12.753, 6.668], [6.858, 1.492, 13.808], [14.482, 3.411, 1.818], [3.123, 10.737, 11.954], [4.406, 9.95, 4.735], [5.749, 12.597, 13.217], [12.422, 9.589, 8.123], [0.844, 10.551, 12.444], [8.998, 4.439, 13.242], [2.821, 13.694, 6.367], [2.024, 4.244, 6.371], [9.524, 3.569, 4.13], [2.269, 13.067, 0.362], [1.212, 5.126, 9.882], [13.571, 1.31, 2.074], [8.483, 6.506, 1.663], [9.765, 1.915, 7.283], [9.615, 7.065, 10.817], [2.13, 8.607, 7.26], [11.626, 5.634, 1.385], [4.054, 10.071, 6.991], [5.93, 0.244, 8.676], [6.267, 5.824, 0.978], [0.316, 12.141, 4.704], [3.816, 5.898, 3.374], [5.731, 2.372, 2.282], [11.492, 9.444, 1.87], [7.115, 9.306, 2.662], [7.039, 1.031, 5.358], [10.505, 11.008, 7.549], [9.895, 7.68, 4.786], [9.088, 2.056, 13.461], [13.189, 2.801, 8.581], [1.025, 9.124, 14.383], [11.996, 10.186, 10.955], [0.9, 13.223, 9.986], [11.961, 7.343, 7.763], [5.637, 7.679, 14.164], [4.27, 1.923, 7.981], [13.523, 4.464, 10.256], [7.424, 12.947, 2.786], [1.818, 5.817, 4.646], [2.485, 3.527, 11.079], [9.317, 2.777, 1.912], [9.371, 13.458, 12.405], [1.642, 0.616, 13.906], [1.314, 9.43, 9.247], [11.352, 12.631, 4.301], [11.473, 10.556, 13.382], [6.218, 7.508, 11.901], [14.503, 7.474, 2.199], [14.502, 11.215, 2.555], [12.352, 2.81, 13.408], [0.054, 5.729, 13.737], [2.534, 14.474, 3.201], [10.524, 0.298, 4.023], [6.141, 8.256, 4.474], [4.185, 7.205, 10.719], [4.666, 13.133, 9.741]]}}, "run_times": ["melt and quench on a learned NEP in LAMMPS, and an anneal on PET-MAD-S 1.6, 6 runs (100 atoms): 670 to 850 s each on 4 vCPUs (AMD EPYC, Intel Xeon).", "r²SCAN+rVV10 relaxation in VASP, 6 runs (100 atoms): 562 to 2,171 s each on 16 vCPUs (AMD EPYC, Intel Xeon).", "r²SCAN response to a field in VASP, 3 runs (100 atoms): 1,167 to 2,875 s each on 16 vCPUs (AMD EPYC, Intel Xeon).", "r²SCAN+rVV10 force constants in VASP, 3 runs (100 atoms): 507 to 814 s each on 16 vCPUs (AMD EPYC, Intel Xeon).", "r²SCAN+rVV10 elastic constants in VASP, 6 runs (100 atoms): 789 to 1,427 s each on 16 vCPUs (AMD EPYC, Intel Xeon).", "HSE06 levels in VASP, 4 runs (100 atoms): 198 to 231 s each on 16 vCPUs (AMD EPYC, Intel Xeon).", "r²SCAN optical spectrum in VASP, 4 runs (100 atoms): 584 to 951 s each on 16 vCPUs (AMD EPYC, Intel Xeon).", "r²SCAN response to a field in VASP, with no result: 139 s on 16 vCPUs (AMD EPYC)."]}